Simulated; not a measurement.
{"formula": "C10H18Cl4CoN2O2", "space_group": "P-1", "property": "band gap", "method": {"name": "HSE06, without phonons or spin–orbit coupling", "program": "dft", "known_error": "In our tests on 44 magnetic insulators of 3d metals, HSE06 missed the measured gap, mostly an edge of absorption, by 0.7 eV on average, and was usually too wide."}, "notes": ["Excitations within a partly filled d shell can absorb light far below this gap.", "Coordinates of k are in the reciprocal axes of the conventional cell.", "The remaining notes are on the crystal's structure and ground state.", "r²SCAN+rVV10 can choose the wrong magnetic order, or give one to a crystal that really has none."], "caution": "The crystal's structure or ground state is in some doubt; see the notes after the results.", "structure": {"cell": {"a": 7.318, "b": 7.877, "c": 13.708, "alpha": 91.84, "beta": 96.13, "gamma": 98.69}, "sites": [["N", "2i", 0.1335, 0.2533, 0.2058], ["N", "2i", 0.1522, 0.1526, 0.407], ["H", "2i", 0.0157, -0.0034, 0.2242], ["H", "2i", 0.0285, 0.4673, 0.2612], ["H", "2i", 0.0194, 0.0871, 0.4112], ["H", "2i", 0.0587, 0.3865, 0.4358], ["H", "2i", 0.107, 0.7352, 0.7233], ["H", "2i", 0.1628, 0.3763, 0.8809], ["H", "2i", 0.2308, 0.8381, 0.8626], ["H", "2i", 0.2367, 0.0238, 0.179], ["H", "2i", 0.2237, 0.1519, 0.4759], ["H", "2i", 0.2596, 0.9381, 0.3536], ["H", "2i", 0.2674, 0.3233, 0.2103], ["H", "2i", 0.2761, 0.4058, 0.3887], ["H", "2i", 0.2857, 0.8413, 0.5338], ["H", "2i", 0.3072, 0.3557, 0.0517], ["H", "2i", 0.3208, 0.7371, 0.1857], ["H", "2i", 0.3129, 0.9657, 0.6266], ["H", "2i", 0.3734, 0.8122, 0.0311], ["H", "2i", 0.3932, 0.143, 0.3402], ["Co", "2i", 0.3612, 0.3239, 0.678], ["C", "2i", 0.0339, 0.3353, 0.2808], ["C", "2i", 0.0464, 0.2602, 0.1045], ["C", "2i", 0.0783, 0.3295, 0.9376], ["C", "2i", 0.1141, 0.7136, 0.0847], ["C", "2i", 0.136, 0.3328, 0.3821], ["C", "2i", 0.1435, 0.7904, 0.9178], ["C", "2i", 0.1547, 0.0726, 0.2321], ["C", "2i", 0.1585, 0.3173, 0.0328], ["C", "2i", 0.2243, 0.7771, 0.0128], ["C", "2i", 0.2529, 0.0703, 0.3346], ["O", "2i", 0.188, 0.69, 0.177], ["O", "2i", 0.225, 0.9202, 0.5704], ["Cl", "2i", 0.0593, 0.2818, 0.6225], ["Cl", "2i", 0.4085, 0.1062, 0.7798], ["Cl", "2i", 0.4439, 0.5775, 0.7657], ["Cl", "2i", 0.4697, 0.708, 0.448]], "relaxed_in": "r²SCAN+rVV10", "starting_structure": "a measured one from the Crystallography Open Database"}, "values": {"band_gap_eV": 4.58, "gap_type": "direct", "valence_top_at": "zone-boundary point k = (0.5, 0, −0.5)", "conduction_bottom_at": "zone-boundary point k = (0.5, 0, −0.5)", "least_direct_gap_eV": 4.58}, "ground_state": {"method": "r²SCAN+rVV10", "program": "dft", "energy_above_hull_meV_per_atom": 138, "band_gap_eV": 2.21, "magnetic_order": "ferromagnetic", "kind_of_order_is_decided_in_this_method": false}, "notes_on_the_results": {"notes": ["Both edges belong to the minority spin.", "The remaining notes are on the crystal's structure and ground state.", "Its volume ends 6% smaller than in the measured structure from which it began. The calculation leaves out thermal and zero-point expansion.", "The magnetic order is undecided, since the lowest states are too close to rank with confidence.", "The gap depends on the order: in r²SCAN+rVV10 and on the same k-points, another state, with opposed spins and no net moment, has a gap that is 0.06 eV wider."]}, "run_times": {"this_property": ["HSE06 single point with band energies (74 atoms, 12 k-points, bands at 7 k-points, spin-polarised): 1.7 min on 32 vCPUs (Intel Xeon)."]}}